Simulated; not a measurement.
{"material": "amorphous Zr₇₆La₁₆Hf₈ oxide", "family": "amorphous high-κ oxides", "design": {"base": "Zr", "second": "Hf", "second_percent": 8, "third": "La", "third_percent": 16, "fourth": null, "fourth_percent": 0, "nitrogen": 0}, "nominal_atomic_percent": {"Hf": 2.74, "La": 5.48, "O": 65.75, "Zr": 26.03}, "method": "One cell of this glass, which learned potentials quenched from the melt and DFT then relaxed. One cell's values scatter about the glass's. Springs kept the hot anions from pairing. So fast a quench leaves more disorder than a real glass has, and the composition may really crystallise or unmix. VASP then calculated the cells in r²SCAN+rVV10 at one k-point, without spin. A learned potential proposes how the ions follow a strain or a field, and directions in which it slides are pinned. That can leave one cell's modulus a fifth too high. The moduli are Voigt's averages, an upper bound. Neighbours are counted within 1.32 times the cation's usual distance to its three nearest anions, and their means are over the cations. The mean bond length averages each kind of bond's median. The formation energy is from the elements' crystals and molecules, with no correction. The electrons' responses are plain r²SCAN's. The spectrum is of independent electrons on a finer mesh, with the empty bands raised by HSE06's shift. Tauc's line is fitted where α is 30,000 to 200,000 per cm, and no gap is given where it ends well below the cells' lowest transitions. The index is at 633 nm, from ε∞ in a finite field, with that spectrum's dispersion.", "check_against_measurements": {"summary": "Against measurements on dense films and bulk glasses of oxides and oxynitrides, this method's mean error, and its root-mean-square error in a change, were: density 1% low and 5% (45 cases); Young's modulus 18% low and 21% (29 cases); index 1% high and 3% (34 cases); dielectric constant κ 3% low and 37% (76 cases); Tauc gap 13% low and 23% (31 cases, and 1 with no value). Over amorphous materials of all sorts, they were 1% high and 2% for 50 bond lengths, and 1% high and 13% for 53 coordination numbers. No formation energy or thermal conductivity was compared.", "properties": {"density": {"bar": "met", "least_change_taken_as_resolved": "12%"}, "Young's modulus": {"bar": "missed, with an error in a change of 21% (23% among films), against a bar of 11% and 64% for predicting no change", "least_change_taken_as_resolved": "26%"}, "refractive index": {"bar": "missed, with an error in a change of 4.1% among films, against a bar of 3.5% and 19% for predicting no change", "least_change_taken_as_resolved": "7%"}, "dielectric constant κ": {"bar": "missed, with an error in a change of 37% (45% among films), against a bar of 15% and 90% for predicting no change", "least_change_taken_as_resolved": "57%"}, "Tauc gap": {"bar": "missed, with an error in a change of 23%, against a bar of 9% and 39% for predicting no change", "least_change_taken_as_resolved": "26%"}, "mean bond length": {"bar": "missed, with an error in a change of 2.7% among films, against a bar of 2% and 22% for predicting no change", "least_change_taken_as_resolved": "4%"}, "mean coordination number": {"bar": "missed, with an error in a change of 13% (15% among films), against a bar of 10% and 69% for predicting no change", "least_change_taken_as_resolved": "17%"}}}, "known_limit": "In the comparison with measurements, five of nine films with much La or Zr had a calculated κ of 1.6 to 1.8 times the measured one, though two of LaLuO₃ had a third too little. So a rise in κ that comes from adding either may not be real.", "atoms_in_the_cell": {"Hf": 3, "La": 6, "O": 67, "Zr": 26}, "density_g_per_cm3": 5.948, "youngs_modulus_gpa": 106.879, "mean_coordination": 6.514, "mean_bond_length_angstrom": 2.189, "formation_energy_ev_per_atom": -3.686, "static_dielectric_constant": 23.796, "refractive_index": 2.149, "tauc_gap_ev": 5.258, "bulk_modulus_gpa": 84.846, "shear_modulus_gpa": 41.424, "electronic_dielectric_constant": 4.467, "hse06_gap_between_levels_at_gamma_ev": 5.238, "failures": [], "structure_from_the_learned_potential": {"cubic_cell_side_angstrom": 11.05, "positions_angstrom": {"Hf": [[7.337, 1.025, 10.135], [10.166, 3.753, 6.067], [8.484, 0.545, 6.879]], "La": [[2.996, 0.71, 3.623], [0.452, 9.819, 8.912], [3.52, 1.191, 10.402], [8.682, 7.732, 7.024], [0.32, 6.842, 0.924], [8.785, 5.662, 3.68]], "O": [[4.875, 5.667, 2.077], [5.167, 2.63, 3.337], [9.448, 0.703, 10.223], [10.536, 5.795, 5.588], [10.398, 9.017, 10.835], [7.541, 7.216, 1.139], [2.692, 9.31, 8.234], [7.412, 3.786, 2.747], [10.475, 9.806, 4.253], [2.604, 7.033, 1.651], [6.947, 10.069, 11.02], [8.144, 3.86, 5.405], [4.53, 10.524, 6.492], [5.75, 3.149, 5.971], [2.81, 8.904, 3.457], [10.27, 10.655, 6.942], [10.341, 3.723, 4.028], [4.088, 5.885, 10.298], [8.942, 5.157, 7.668], [0.575, 4.368, 7.528], [0.626, 2.346, 5.863], [4.612, 8.158, 5.083], [7.284, 0.833, 2.917], [4.679, 5.557, 4.715], [1.395, 4.61, 1.389], [1.993, 8.501, 10.554], [0.546, 0.979, 3.127], [6.109, 8.433, 7.176], [1.904, 10.626, 5.417], [2.693, 4.443, 6.22], [0.966, 9.466, 1.93], [4.063, 3.177, 0.531], [3.783, 10.864, 1.404], [1.5, 5.951, 9.791], [10.912, 2.111, 0.981], [1.197, 8.18, 5.891], [8.064, 9.694, 5.678], [9.125, 1.074, 4.849], [0.952, 1.274, 8.323], [6.68, 0.779, 5.83], [5.008, 10.776, 3.796], [9.854, 4.858, 1.716], [6.964, 9.297, 3.346], [3.268, 6.995, 7.198], [6.089, 5.377, 7.763], [7.786, 8.176, 9.298], [4.803, 8.258, 10.093], [6.743, 2.232, 8.443], [7.772, 2.7, 0.158], [1.821, 3.129, 9.859], [10.507, 7.259, 3.019], [7.294, 6.704, 5.441], [6.584, 4.899, 0.181], [9.521, 6.331, 10.464], [4.897, 8.412, 1.795], [3.439, 1.93, 5.874], [9.108, 10.14, 1.717], [7.691, 10.715, 8.459], [2.403, 3.082, 3.482], [9.982, 3.813, 9.911], [3.805, 2.38, 8.366], [1.163, 0.251, 10.752], [10.846, 7.391, 8.041], [2.057, 6.41, 4.251], [5.255, 0.194, 9.087], [9.157, 2.406, 7.321], [5.834, 1.221, 0.603]], "Zr": [[5.984, 3.215, 1.318], [5.596, 6.692, 0.576], [2.695, 4.539, 10.98], [8.604, 10.423, 3.666], [0.833, 8.411, 3.862], [2.886, 9.012, 1.249], [5.842, 10.516, 1.967], [7.043, 2.418, 4.253], [7.309, 3.878, 7.345], [2.039, 2.776, 7.425], [8.474, 8.633, 0.092], [3.852, 6.983, 3.346], [5.073, 1.372, 7.171], [0.109, 0.464, 5.29], [10.978, 2.051, 9.944], [10.599, 5.6, 8.88], [3.902, 3.657, 4.762], [3.024, 9.093, 6.309], [6.114, 9.36, 8.992], [8.651, 4.594, 0.235], [3.064, 7.367, 9.27], [1.427, 6.108, 6.135], [0.513, 3.204, 2.592], [6.032, 9.717, 5.248], [10.882, 11.01, 1.218], [5.487, 6.559, 6.305]]}}, "structure_relaxed_by_dft": {"cubic_cell_side_angstrom": 11.035, "positions_angstrom": {"Hf": [[7.327, 1.021, 10.126], [10.139, 3.747, 6.058], [8.483, 0.532, 6.867]], "La": [[2.999, 0.727, 3.595], [0.475, 9.807, 8.882], [3.5, 1.178, 10.376], [8.698, 7.715, 6.999], [0.321, 6.803, 0.94], [8.761, 5.663, 3.674]], "O": [[4.83, 5.655, 2.065], [5.157, 2.618, 3.345], [9.444, 0.687, 10.229], [10.495, 5.798, 5.572], [10.397, 9.035, 10.809], [7.547, 7.155, 1.135], [2.693, 9.291, 8.219], [7.399, 3.781, 2.748], [10.457, 9.795, 4.257], [2.575, 7.026, 1.665], [6.942, 10.025, 11.003], [8.125, 3.847, 5.417], [4.519, 10.518, 6.483], [5.74, 3.153, 5.983], [2.814, 8.906, 3.459], [10.263, 10.632, 6.937], [10.303, 3.72, 4.026], [4.075, 5.87, 10.292], [8.94, 5.148, 7.661], [0.568, 4.368, 7.507], [0.62, 2.351, 5.855], [4.612, 8.153, 5.068], [7.284, 0.837, 2.903], [4.683, 5.553, 4.706], [1.394, 4.597, 1.395], [2.0, 8.484, 10.541], [0.53, 0.988, 3.131], [6.1, 8.426, 7.155], [1.913, 10.628, 5.402], [2.694, 4.458, 6.226], [0.956, 9.464, 1.93], [4.039, 3.146, 0.548], [3.778, 10.851, 1.396], [1.502, 5.934, 9.778], [10.908, 2.094, 0.965], [1.189, 8.192, 5.882], [8.065, 9.693, 5.674], [9.112, 1.085, 4.854], [0.959, 1.265, 8.297], [6.672, 0.781, 5.822], [5.007, 10.767, 3.781], [9.85, 4.843, 1.703], [6.961, 9.277, 3.348], [3.287, 6.993, 7.181], [6.085, 5.39, 7.775], [7.809, 8.176, 9.26], [4.818, 8.222, 10.067], [6.731, 2.232, 8.46], [7.758, 2.702, 0.153], [1.805, 3.129, 9.838], [10.466, 7.262, 3.022], [7.296, 6.7, 5.436], [6.537, 4.871, 0.181], [9.513, 6.347, 10.452], [4.888, 8.397, 1.789], [3.429, 1.934, 5.868], [9.085, 10.095, 1.709], [7.68, 10.711, 8.453], [2.39, 3.086, 3.483], [9.954, 3.813, 9.91], [3.804, 2.384, 8.362], [1.186, 0.258, 10.72], [10.889, 7.346, 7.992], [2.05, 6.423, 4.265], [5.246, 0.187, 9.075], [9.141, 2.4, 7.335], [5.833, 1.201, 0.599]], "Zr": [[5.966, 3.19, 1.326], [5.581, 6.678, 0.568], [2.697, 4.524, 10.974], [8.595, 10.414, 3.653], [0.831, 8.407, 3.849], [2.867, 9.008, 1.253], [5.832, 10.483, 1.949], [7.044, 2.413, 4.258], [7.291, 3.876, 7.363], [2.039, 2.783, 7.405], [8.483, 8.592, 0.085], [3.84, 6.973, 3.346], [5.063, 1.378, 7.164], [0.12, 0.471, 5.277], [10.961, 2.053, 9.913], [10.592, 5.578, 8.88], [3.892, 3.661, 4.76], [3.028, 9.088, 6.283], [6.113, 9.346, 8.973], [8.612, 4.607, 0.241], [3.063, 7.352, 9.253], [1.394, 6.12, 6.155], [0.494, 3.191, 2.592], [6.028, 9.711, 5.236], [10.846, 10.987, 1.169], [5.479, 6.556, 6.302]]}}, "run_times": ["melt and quench on the learned potential PET-MAD-S 1.6 (with VASP's single points, to correct its pressure), 6 runs (97 to 102 atoms): 5,313 to 10,795 s each on 4 vCPUs (AMD EPYC).", "r²SCAN+rVV10 relaxation in VASP, 6 runs (97 to 102 atoms): 318 to 2,179 s each on 16 vCPUs (AMD EPYC, Intel Xeon).", "r²SCAN response to a field in VASP, 4 runs (97 to 102 atoms): 1,966 to 3,064 s each on 16 vCPUs (AMD EPYC, Intel Xeon).", "r²SCAN response to a field in VASP (again, by damped steps, as the Born charges had missed their sum rule) (102 atoms): 4,430 s on 16 vCPUs (AMD EPYC).", "r²SCAN+rVV10 force constants in VASP, 4 runs (97 to 102 atoms): 673 to 971 s each on 16 vCPUs (AMD EPYC).", "r²SCAN+rVV10 elastic constants in VASP, 6 runs (97 to 102 atoms): 954 to 1,754 s each on 16 vCPUs (AMD EPYC, Intel Xeon).", "HSE06 levels in VASP, 4 runs (97 to 102 atoms): 189 to 1,010 s each on 16 vCPUs (AMD EPYC).", "r²SCAN optical spectrum in VASP, 4 runs (97 to 102 atoms): 680 to 1,266 s each on 16 vCPUs (AMD EPYC, Intel Xeon)."]}